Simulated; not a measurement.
{"formula": "Zr2IrIn", "space_group": "P4/mmm", "property": "magnetic moments under pressure", "method": {"name": "r²SCAN, from cells of slightly less and more volume with the shape and atoms relaxed, at 0 K", "program": "dft", "known_error": "In our tests of r²SCAN on three strongly magnetic metals, the net moment's fall with pressure was within 12% of the measured one in two of them, but three times too small in YFe₂, and in 29 crystals whose d ln m/d ln V was 1 or more, another meta-GGA found no magnetic order in half, and typically differed by a factor of two in the rest."}, "notes": ["The values leave out spin–orbit coupling."], "caution": "The crystal's structure or ground state is in some doubt; see the notes after the results.", "values": {"log_moment_slope_with_log_volume": 2.88, "hydrostatic_bulk_modulus_GPa": 128}, "structure": {"cell": {"a": 3.073, "c": 8.418}, "sites": [["Zr", "2g", 0, 0, 0.2171], ["Ir", "1c", 0.5, 0.5, 0], ["In", "1d", 0.5, 0.5, 0.5]], "relaxed_in": "r²SCAN", "starting_structure": "a calculated one from the Alexandria database"}, "ground_state": {"method": "r²SCAN", "program": "dft", "energy_above_hull_meV_per_atom": 85, "magnetic_order": "antiferromagnetic"}, "notes_on_the_results": {"notes": ["With 2% less and more volume (steps of 0.02 in ln V), and the shape and atoms relaxed, in the same magnetic order, the pressure changes by +2.69 and −2.44 GPa, which is a bulk modulus of 128 GPa. Each 1% of volume changes a by 0.30% and c by 0.39%.", "The integral of the spin density's size, which is 0.21 μB per atom, changes by −5.80% when squeezed and by +5.71% when stretched, so d ln m/d ln V is 2.88.", "The remaining notes are on the crystal's structure and ground state.", "DFT often gives a metal weak moments that the real one lacks, so this one's may not be real."]}, "run_times": {"this_property": ["r²SCAN relaxation in a fixed cell, 7 runs (8 atoms, 512 k-points, spin-polarised): from 9 s (1 step) to 23 s (3 steps) on 16 vCPUs (Intel Xeon), summing to 1.9 min."]}}